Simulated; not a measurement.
{"formula": "Zr2V4Ga3N3", "space_group": "C2/c", "property": "Bader charges", "method": {"name": "r²SCAN, with Bader's analysis of the density", "program": "our DFT code", "known_error": "In our tests on over 100 crystals, our DFT code's and VASP's mean charges of an element differed by 0.01 e in the median, and by about 0.3 e at most, in perchlorates, where our DFT code's match a calculation with all the electrons."}, "notes": ["A Bader charge is not an oxidation state: in a salt it's usually smaller, and in an alloy it also counts how the atoms share the space.", "Our own script averages the atoms' charges, and gives any maximum of the density on a bond between two like atoms of a non-metal or metalloid to those atoms.", "Electrons between the atoms, as in an electride, count as an atom's unless the density has a maximum there."], "caution": "The crystal's structure or ground state is in some doubt; see the notes after the results.", "structure": {"cell": {"a": 9.07, "b": 5.252, "c": 13.223, "beta": 103.23}, "sites": [["Zr", "8f", 0.0439, 0.0819, 0.8869], ["V", "8f", 0.1094, 0.4167, 0.0757], ["V", "8f", 0.2245, 0.4178, 0.4243], ["Ga", "4e", 0, 0.4466, 0.25], ["Ga", "8f", 0.2353, 0.1519, 0.2501], ["N", "4c", 0.25, 0.25, 0], ["N", "8f", 0.0812, 0.2442, 0.4998]], "relaxed_in": "r²SCAN", "starting_structure": "a calculated one from the Open Quantum Materials Database"}, "values": {"mean_charges_e": {"Zr": 1.63, "V": 1.15, "Ga": -0.83, "N": -1.79}, "mean_basin_volumes_Å3": {"Zr": 13.8, "V": 9.8, "Ga": 18.4, "N": 10.4}}, "ground_state": {"method": "r²SCAN", "program": "our DFT code", "energy_above_hull_meV_per_atom": 0, "magnetic_order": "antiferromagnetic"}, "notes_on_the_results": {"notes": ["The remaining notes are on the crystal's structure and ground state.", "Only some starts reach its moments, and DFT often gives such a metal moments that the real one lacks, so this one's may not be real."]}, "run_times": {"this_property": ["Our DFT code, r²SCAN single point with Bader charges (24 atoms, 288 k-points, spin-polarised): 3.8 min on 16 vCPUs (AMD EPYC)."]}}